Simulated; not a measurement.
{"formula": "GaHCl2", "space_group": "C2/c", "property": "band gap under pressure", "method": {"name": "r²SCAN+rVV10, from cells of slightly less and more volume with the shape and atoms relaxed, at 0 K", "program": "dft", "known_error": "In our tests of r²SCAN on nine mostly stiff crystals without moments, the gap's dE/d ln V was on average 1.0 eV from the measured one and its dE/dP 7 meV per GPa, though a soft crystal's error per GPa can be many times that."}, "notes": ["Its molecules, chains or layers are only weakly bound to one another, so the modulus, and any slope per GPa, is rough.", "The remaining notes are on the crystal's structure and ground state.", "In a crystal of molecules, the gap in r²SCAN+rVV10 was typically 35 to 45% narrower than by G₀W₀ in our tests."], "structure": {"cell": {"a": 6.146, "b": 11.772, "c": 9.641, "beta": 94.28}, "sites": [["Ga", "8f", 0.1993, 0.1294, 0.0793], ["H", "8f", 0.1209, 0.4454, 0.8542], ["Cl", "8f", 0.1515, 0.1096, 0.4214], ["Cl", "8f", 0.2415, 0.3197, 0.1474]], "relaxed_in": "r²SCAN+rVV10", "starting_structure": "a measured one from the Crystallography Open Database"}, "values": {"gap_slope_with_pressure_meV_per_GPa": -219, "gap_slope_with_log_volume_eV": 1.95, "least_direct_gap_slope_with_log_volume_eV": 1.64, "hydrostatic_bulk_modulus_GPa": 8.9}, "ground_state": {"method": "r²SCAN+rVV10", "program": "dft", "energy_above_hull_meV_per_atom": 23, "band_gap_eV": 5.27, "magnetic_order": "none"}, "notes_on_the_results": {"notes": ["With 2% less and more volume (steps of 0.02 in ln V), and the shape and atoms relaxed, the pressure changes by +0.19 and −0.16 GPa, which is a bulk modulus of 8.9 GPa. Each 1% of volume changes a by 0.24%, b by 0.27% and c by 0.46%, and the angles too.", "The r²SCAN+rVV10 gap changes by −41 meV when squeezed and by +37 meV when stretched, so dE/d ln V is 1.95 eV and dE/dP is −219.0 meV per GPa.", "The least direct gap changes by −34 meV when squeezed and by +31 meV when stretched, so its dE/d ln V is 1.64 eV and its dE/dP is −183.7 meV per GPa."]}, "run_times": {"this_property": ["r²SCAN+rVV10 relaxation in a fixed cell, 9 runs (16 atoms, 120 k-points): from 11 s (2 steps) to 33 s (5 steps) on 16 vCPUs (Intel Xeon), summing to 3.0 min.", "r²SCAN+rVV10 single point with band energies, 3 runs (16 atoms, 30 k-points, bands at 44 k-points): 10 to 15 s each on 16 vCPUs (Intel Xeon), summing to 35 s.", "Together these used 57 vCPU-minutes."]}}